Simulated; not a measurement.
{"material": "amorphous Ge₄₁Se₅₉", "family": "infrared chalcogenide glasses", "design": {"base": "Ge", "second": "Se", "second_percent": 59, "third": null, "third_percent": 0, "fourth": null, "fourth_percent": 0}, "nominal_atomic_percent": {"Ge": 41.0, "Se": 59.0}, "method": "One cell of this glass, which learned potentials quenched from the melt and DFT then relaxed. One cell's values scatter about the glass's. The melts were cooled under a load, which was chosen to bring six trial glasses near their measured densities. So fast a quench leaves more disorder than a real glass has, and the composition may really crystallise or unmix. VASP then calculated the cells in r²SCAN+rVV10 at one k-point, without spin. A cell counts as relaxed if no force is over 0.15 eV/Å. A learned potential proposes how the ions follow a strain or a field, and directions in which it slides are pinned. That can leave one cell's modulus a fifth too high. The moduli are Voigt's averages, an upper bound. Neighbours are counted within 0.4 Å of the sum of their covalent radii but not across four-membered rings, and their means are over the atoms. The mean bond length averages each kind of bond's median. The formation energy is from the elements' crystals and molecules, whose runs had their own cutoff and k-meshes, with no correction. The electrons' responses are plain r²SCAN's. The spectrum is of independent electrons on a finer mesh, with the empty bands raised by HSE06's shift. Tauc's line is fitted where α is 100,000 to 400,000 per cm. The index is at 1550 nm, from that spectrum alone. The index leaves out the defects' absorption, below the Tauc gap or under 0.25 eV in r²SCAN. A nearly gapless cell's index can be a fifth from the others'.", "check_against_measurements": {"summary": "Against measurements on chalcogenide films and glasses, this method's mean error, and its root-mean-square error in a change, were: density 3% low and 4% (32 cases, and 1 with no value); Young's modulus 14% low and 20% (32 cases); index 7% high and 11% (18 cases); dielectric constant κ 4% high and 24% (8 cases, and 2 with no value); Tauc gap 22% low and 29% (27 cases). Over amorphous materials of all sorts, they were 1% high and 2% for 50 bond lengths, and 1% high and 13% for 53 coordination numbers. Between like materials the Tauc gap did no better than predicting no change. There were too few cases to judge dielectric constant κ. No formation energy or thermal conductivity was compared.", "properties": {"density": {"bar": "met", "least_change_taken_as_resolved": "10%"}, "Young's modulus": {"bar": "missed, with an error in a change of 20%, against a bar of 13% and 44% for predicting no change", "least_change_taken_as_resolved": "22%"}, "refractive index": {"bar": "missed, with an error in a change of 11%, against a bar of 3.5% and 22% for predicting no change", "least_change_taken_as_resolved": "13%"}, "mean bond length": {"bar": "missed, with an error in a change of 2.7% among films, against a bar of 2% and 22% for predicting no change", "least_change_taken_as_resolved": "4%"}, "mean coordination number": {"bar": "missed, with an error in a change of 13% (15% among films), against a bar of 10% and 69% for predicting no change", "least_change_taken_as_resolved": "17%"}}, "failed": {"Tauc gap, between like materials": "an error in a change of 29%, against a bar of 9% and 24% for predicting no change"}}, "atoms_in_the_cell": {"Ge": 41, "Se": 59}, "density_g_per_cm3": 4.457, "youngs_modulus_gpa": 20.124, "mean_coordination": 2.76, "mean_bond_length_angstrom": 2.421, "formation_energy_ev_per_atom": -0.17, "static_dielectric_constant": 12.624, "refractive_index": 2.865, "tauc_gap_ev": 1.191, "bulk_modulus_gpa": 14.885, "shear_modulus_gpa": 7.894, "electronic_dielectric_constant": 7.743, "hse06_gap_between_levels_at_gamma_ev": 1.436, "failures": [], "structure_from_the_learned_potential": {"cubic_cell_side_angstrom": 14.046, "positions_angstrom": {"Ge": [[9.988, 5.751, 3.379], [2.487, 1.726, 3.973], [9.291, 8.839, 12.82], [6.588, 1.517, 3.766], [5.983, 5.062, 9.731], [11.725, 0.703, 12.413], [11.377, 11.5, 0.283], [2.115, 6.216, 1.548], [0.117, 11.119, 7.822], [12.501, 9.582, 10.601], [2.819, 0.485, 6.057], [7.597, 1.852, 7.25], [11.602, 12.465, 3.221], [2.864, 5.873, 11.811], [13.014, 6.354, 13.173], [2.593, 11.014, 5.982], [3.547, 12.118, 12.789], [4.091, 0.929, 1.122], [3.139, 8.797, 0.095], [0.849, 9.853, 3.364], [9.595, 9.516, 4.677], [7.783, 7.833, 1.979], [2.229, 5.614, 4.081], [7.171, 8.967, 6.416], [8.408, 10.848, 9.726], [5.034, 8.596, 8.931], [5.945, 7.362, 12.559], [8.73, 0.256, 10.249], [4.593, 2.98, 3.521], [9.781, 0.286, 4.995], [10.505, 3.671, 0.138], [9.714, 4.178, 6.923], [9.383, 5.698, 10.898], [1.048, 7.291, 8.719], [0.899, 13.64, 10.978], [8.718, 1.037, 1.023], [1.269, 0.528, 7.981], [13.024, 4.779, 9.335], [1.853, 3.931, 7.002], [7.096, 11.588, 11.711], [1.581, 7.507, 5.713]], "Se": [[13.285, 11.912, 1.6], [11.162, 4.705, 5.126], [3.924, 2.228, 7.146], [4.358, 7.131, 1.235], [12.558, 9.463, 8.097], [5.512, 7.4, 6.777], [0.956, 3.541, 4.382], [5.971, 13.865, 2.167], [9.748, 12.583, 8.897], [4.004, 10.934, 0.743], [10.492, 1.784, 10.693], [7.529, 10.246, 13.6], [13.66, 5.896, 7.252], [2.201, 5.18, 9.651], [4.068, 0.381, 12.882], [4.541, 5.117, 4.458], [12.107, 0.541, 4.051], [8.905, 2.113, 3.424], [9.879, 9.017, 10.407], [11.234, 11.132, 5.179], [6.701, 0.99, 9.244], [7.333, 4.133, 6.648], [10.047, 1.745, 7.181], [7.807, 13.736, 12.352], [6.757, 0.252, 5.755], [4.863, 11.374, 10.951], [10.548, 5.562, 8.658], [13.191, 7.15, 10.76], [5.032, 4.96, 12.203], [4.552, 3.242, 1.157], [3.164, 9.245, 4.507], [13.97, 1.411, 12.106], [9.396, 8.215, 6.65], [0.988, 8.374, 1.085], [2.377, 10.581, 8.318], [11.439, 12.406, 12.148], [11.426, 9.173, 13.803], [7.887, 3.87, 10.669], [9.662, 12.084, 1.845], [1.343, 4.992, 13.508], [11.604, 4.436, 12.21], [10.31, 8.152, 2.83], [11.588, 5.046, 1.742], [13.995, 2.439, 7.688], [7.685, 5.646, 3.179], [6.6, 10.612, 8.119], [8.482, 6.774, 13.674], [13.473, 13.148, 9.019], [1.26, 11.66, 12.236], [0.385, 11.806, 5.54], [1.946, 0.485, 2.035], [8.23, 3.35, 0.104], [11.405, 1.437, 0.642], [7.32, 10.177, 4.365], [6.896, 7.449, 10.188], [4.198, 12.646, 5.574], [2.732, 0.542, 9.868], [3.057, 8.294, 11.783], [13.639, 8.039, 4.409]]}}, "structure_relaxed_by_dft": {"cubic_cell_side_angstrom": 14.17, "positions_angstrom": {"Ge": [[10.105, 5.696, 3.392], [2.642, 1.815, 3.986], [9.53, 8.982, 12.947], [6.657, 1.54, 3.728], [6.104, 5.346, 9.925], [11.805, 0.624, 12.513], [11.381, 11.616, 0.432], [2.194, 6.518, 1.679], [14.141, 11.063, 8.033], [12.716, 9.654, 10.826], [2.683, 0.708, 6.218], [7.623, 1.915, 7.283], [11.58, 12.385, 3.45], [3.094, 6.023, 12.174], [13.217, 6.449, 13.357], [2.515, 11.241, 6.072], [3.676, 12.261, 12.782], [4.172, 0.935, 1.023], [3.311, 9.025, 0.147], [0.769, 9.933, 3.499], [9.43, 9.38, 4.799], [7.919, 7.778, 1.9], [2.429, 5.808, 4.128], [6.773, 8.971, 6.429], [8.419, 10.678, 9.287], [4.86, 8.628, 9.02], [6.249, 7.669, 12.702], [8.748, 0.267, 10.308], [4.726, 3.064, 3.422], [9.748, 0.226, 5.059], [10.687, 3.701, 0.121], [9.847, 4.176, 6.953], [9.735, 5.858, 10.836], [1.185, 7.443, 9.477], [0.785, 13.536, 10.894], [8.849, 1.016, 0.922], [0.648, 0.407, 7.724], [13.567, 4.529, 9.302], [2.159, 4.181, 6.86], [7.314, 11.548, 11.474], [1.653, 7.642, 5.816]], "Se": [[13.281, 11.942, 1.804], [11.311, 4.791, 5.193], [4.02, 2.523, 7.027], [4.472, 7.382, 1.388], [12.576, 9.372, 8.312], [5.268, 7.258, 6.909], [1.166, 3.746, 4.291], [6.013, 13.988, 2.149], [9.579, 12.803, 8.835], [4.215, 11.155, 0.658], [10.546, 1.779, 10.857], [7.73, 10.392, 13.581], [14.142, 6.291, 7.656], [2.327, 5.231, 10.109], [4.118, 0.419, 12.895], [4.778, 5.279, 4.192], [12.124, 0.327, 4.307], [9.002, 2.037, 3.384], [10.204, 9.189, 10.695], [11.092, 10.992, 5.351], [6.761, 1.224, 9.348], [7.477, 4.2, 6.625], [10.073, 1.724, 7.187], [7.763, 13.747, 12.32], [6.696, 0.333, 5.788], [4.952, 11.418, 10.976], [10.95, 5.375, 8.668], [13.232, 7.078, 10.943], [5.314, 5.212, 12.463], [4.735, 3.224, 1.041], [3.146, 9.539, 4.514], [14.064, 1.216, 12.142], [9.026, 8.174, 6.788], [1.123, 8.668, 1.123], [2.287, 10.489, 8.33], [11.385, 12.455, 12.4], [11.552, 9.282, 14.168], [8.096, 4.121, 10.588], [9.655, 12.144, 2.014], [1.529, 5.181, 13.821], [11.841, 4.502, 12.387], [10.367, 8.116, 2.951], [11.74, 5.063, 1.77], [0.132, 2.843, 7.51], [7.817, 5.574, 3.103], [5.931, 10.652, 7.872], [8.663, 6.843, 13.654], [13.161, 12.615, 9.6], [1.399, 11.73, 12.355], [0.209, 11.852, 5.759], [2.043, 0.602, 2.0], [8.41, 3.356, 0.037], [11.504, 1.412, 0.627], [7.189, 10.011, 4.28], [7.02, 7.743, 10.26], [4.049, 12.954, 5.678], [2.418, 0.299, 9.539], [3.123, 8.441, 11.998], [13.842, 7.932, 4.349]]}}, "run_times": ["melt and quench on a learned NEP in LAMMPS, and an anneal on PET-MAD-S 1.6, 6 runs (100 atoms): 1,104 to 1,152 s each on 4 vCPUs (AMD EPYC).", "r²SCAN+rVV10 relaxation in VASP, 6 runs (100 atoms): 402 to 2,076 s each on 16 vCPUs (AMD EPYC, Intel Xeon).", "r²SCAN response to a field in VASP, 4 runs (100 atoms): 1,313 to 1,705 s each on 16 vCPUs (AMD EPYC).", "r²SCAN+rVV10 force constants in VASP, 4 runs (100 atoms): 468 to 787 s each on 16 vCPUs (AMD EPYC).", "r²SCAN+rVV10 elastic constants in VASP, 6 runs (100 atoms): 638 to 1,880 s each on 16 vCPUs (AMD EPYC, Intel Xeon).", "HSE06 levels in VASP, 4 runs (100 atoms): 142 to 211 s each on 16 vCPUs (AMD EPYC).", "r²SCAN optical spectrum in VASP, 4 runs (100 atoms): 346 to 645 s each on 16 vCPUs (AMD EPYC, Intel Xeon)."]}